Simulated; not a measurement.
{"series": "Permittivity and gap: rutile TiO₂ with n times 2 Al for Ti and 1 O vacancy, in the lowest arrangement found, as a (100) film at 0% biaxial strain", "what_changes": "the share", "about": "These values are gathered from the members' own records, and the series may have further members that aren't given here. A pair of members is compared in the methods that have both. The methods disagree on it if two put it in opposite orders, each by more than any stated margin, and it's otherwise too close to tell if one is within that margin. Signs are counted likewise. A percentage is null where the mean size is within the margin. Agreement between methods doesn't show that they're right.", "quantities": [{"quantity": "1000 over the static permittivity normal to the film", "methods_and_checks": [{"for": ["n = 0"], "about": "DFT in VASP at 0 K, in small ordered cells, from structures that the learned potential PET-MAD proposed. Each functional has its own relaxations. A ferroelectric cell's permittivity is that of one frozen domain. So a dopant or strain that makes it more polar can lower it here, and yet raise it at room temperature, by bringing the Curie point nearer. No such permittivity has a check against measurements. Of the checks against measurements that bear on such cells, r²SCAN+rVV10 passed 1 and missed 3, as the members' records say. Undoped rutile TiO₂ is much too soft here. Its permittivity in r²SCAN+rVV10 is about 270 along a and 440 along c, against a measured 90 and 167 at room temperature, and 115 and 251 at 4 K (Samara and Peercy). So it probably turns polar too readily with strain or dopants. In PBEsol even the stress-free crystal distorts, by its vibration at (½, ½, ¼), which the real one doesn't."}, {"for": ["n = 1 in 16 formula units, Ti₁₄Al₂O₃₁", "n = 1 in 8 formula units, Ti₆Al₂O₁₅"], "about": "DFT in VASP at 0 K, in small ordered cells, from structures that the learned potential PET-MAD proposed. Each functional has its own relaxations. A ferroelectric cell's permittivity is that of one frozen domain. So a dopant or strain that makes it more polar can lower it here, and yet raise it at room temperature, by bringing the Curie point nearer. No such permittivity has a check against measurements. Of the checks against measurements that bear on such cells, r²SCAN+rVV10 passed 1 and missed 4, as the members' records say. It missed the check of changes with doping and alloying. A doped cell is one arrangement in one shape of cell, either of which can decide the sign of a change. Undoped rutile TiO₂ is much too soft here. Its permittivity in r²SCAN+rVV10 is about 270 along a and 440 along c, against a measured 90 and 167 at room temperature, and 115 and 251 at 4 K (Samara and Peercy). So it probably turns polar too readily with strain or dopants. In PBEsol even the stress-free crystal distorts, by its vibration at (½, ½, ¼), which the real one doesn't."}], "members": [{"member": "n = 0", "note": "Its own record lists a doubt.", "r²SCAN+rVV10": 3.7, "PBEsol": 3.4, "LDA": 5.1}, {"member": "n = 1 in 16 formula units, Ti₁₄Al₂O₃₁", "note": "By formal charges, its ions' shifts give a polarisation in µC/cm² of 7.6 in r²SCAN+rVV10, 10.4 in PBEsol and 7.9 in the LDA. Its own record lists a doubt.", "r²SCAN+rVV10": 10.5, "PBEsol": 8.8, "LDA": 12.4}, {"member": "n = 1 in 8 formula units, Ti₆Al₂O₁₅", "note": "As the cell repeats, its added Al atoms form endless sheets of sites under 4.7 Å apart. By formal charges, its ions' shifts give a polarisation in µC/cm² of 12.4 in r²SCAN+rVV10, 13.7 in PBEsol and 11.5 in the LDA.", "r²SCAN+rVV10": 34.1, "PBEsol": 34.3, "LDA": 32.1}], "agreement": {"margin": 0.5, "all methods": {"on_each_member's_sign": {"agree": 3, "disagree": 0}, "on_each_pair's_order": {"agree": 3, "disagree": 0}}, "PBEsol against r²SCAN+rVV10": {"on_each_member's_sign": {"agree": 3, "disagree": 0}, "on_each_pair's_order": {"agree": 3, "disagree": 0}, "mean_difference": -0.6, "mean_absolute_difference_as_percent_of_the_mean_size": 4.6, "mean_absolute_difference_in_changes_between_members_as_percent_of_their_mean_size": 6.2}, "LDA against r²SCAN+rVV10": {"on_each_member's_sign": {"agree": 3, "disagree": 0}, "on_each_pair's_order": {"agree": 3, "disagree": 0}, "mean_difference": 0.433, "mean_absolute_difference_as_percent_of_the_mean_size": 11.0, "mean_absolute_difference_in_changes_between_members_as_percent_of_their_mean_size": 12.8}}}, {"quantity": "1000 over the mean static permittivity", "methods_and_checks": [{"for": ["n = 0"], "about": "DFT in VASP at 0 K, in small ordered cells, from structures that the learned potential PET-MAD proposed. Each functional has its own relaxations. A ferroelectric cell's permittivity is that of one frozen domain. So a dopant or strain that makes it more polar can lower it here, and yet raise it at room temperature, by bringing the Curie point nearer. No such permittivity has a check against measurements. Of the checks against measurements that bear on such cells, r²SCAN+rVV10 passed 1 and missed 3, as the members' records say. Undoped rutile TiO₂ is much too soft here. Its permittivity in r²SCAN+rVV10 is about 270 along a and 440 along c, against a measured 90 and 167 at room temperature, and 115 and 251 at 4 K (Samara and Peercy). So it probably turns polar too readily with strain or dopants. In PBEsol even the stress-free crystal distorts, by its vibration at (½, ½, ¼), which the real one doesn't."}, {"for": ["n = 1 in 16 formula units, Ti₁₄Al₂O₃₁", "n = 1 in 8 formula units, Ti₆Al₂O₁₅"], "about": "DFT in VASP at 0 K, in small ordered cells, from structures that the learned potential PET-MAD proposed. Each functional has its own relaxations. A ferroelectric cell's permittivity is that of one frozen domain. So a dopant or strain that makes it more polar can lower it here, and yet raise it at room temperature, by bringing the Curie point nearer. No such permittivity has a check against measurements. Of the checks against measurements that bear on such cells, r²SCAN+rVV10 passed 1 and missed 4, as the members' records say. It missed the check of changes with doping and alloying. A doped cell is one arrangement in one shape of cell, either of which can decide the sign of a change. Undoped rutile TiO₂ is much too soft here. Its permittivity in r²SCAN+rVV10 is about 270 along a and 440 along c, against a measured 90 and 167 at room temperature, and 115 and 251 at 4 K (Samara and Peercy). So it probably turns polar too readily with strain or dopants. In PBEsol even the stress-free crystal distorts, by its vibration at (½, ½, ¼), which the real one doesn't."}], "members": [{"member": "n = 0", "note": "Its own record lists a doubt.", "r²SCAN+rVV10": 3.1, "PBEsol": 2.0, "LDA": 4.1}, {"member": "n = 1 in 16 formula units, Ti₁₄Al₂O₃₁", "note": "By formal charges, its ions' shifts give a polarisation in µC/cm² of 7.6 in r²SCAN+rVV10, 10.4 in PBEsol and 7.9 in the LDA. Its own record lists a doubt.", "r²SCAN+rVV10": 2.6, "PBEsol": 5.9, "LDA": 5.0}, {"member": "n = 1 in 8 formula units, Ti₆Al₂O₁₅", "note": "As the cell repeats, its added Al atoms form endless sheets of sites under 4.7 Å apart. By formal charges, its ions' shifts give a polarisation in µC/cm² of 12.4 in r²SCAN+rVV10, 13.7 in PBEsol and 11.5 in the LDA.", "r²SCAN+rVV10": 23.8, "PBEsol": 22.1, "LDA": 23.1}], "agreement": {"margin": 0.4, "all methods": {"on_each_member's_sign": {"agree": 3, "disagree": 0}, "on_each_pair's_order": {"agree": 2, "disagree": 1}}, "PBEsol against r²SCAN+rVV10": {"on_each_member's_sign": {"agree": 3, "disagree": 0}, "on_each_pair's_order": {"agree": 2, "disagree": 1}, "mean_difference": 0.167, "mean_absolute_difference_as_percent_of_the_mean_size": 20.7, "mean_absolute_difference_in_changes_between_members_as_percent_of_their_mean_size": 23.6}, "LDA against r²SCAN+rVV10": {"on_each_member's_sign": {"agree": 3, "disagree": 0}, "on_each_pair's_order": {"agree": 2, "disagree": 1}, "mean_difference": 0.9, "mean_absolute_difference_as_percent_of_the_mean_size": 13.9, "mean_absolute_difference_in_changes_between_members_as_percent_of_their_mean_size": 14.6}}}, {"quantity": "the permittivity between fields of ±1 MV/cm normal to the film", "methods_and_checks": [{"for": ["n = 0"], "about": "DFT in VASP at 0 K, in small ordered cells, from structures that the learned potential PET-MAD proposed. Each functional has its own relaxations. Of the checks against measurements that bear on such cells, r²SCAN+rVV10 passed none and missed 1, as the members' records say."}, {"for": ["n = 1 in 16 formula units, Ti₁₄Al₂O₃₁", "n = 1 in 8 formula units, Ti₆Al₂O₁₅"], "about": "DFT in VASP at 0 K, in small ordered cells, from structures that the learned potential PET-MAD proposed. Each functional has its own relaxations. Of the checks against measurements that bear on such cells, r²SCAN+rVV10 passed none and missed 1, as the members' records say. A doped cell is one arrangement in one shape of cell, either of which can decide the sign of a change."}], "members": [{"member": "n = 0", "note": "Its own record lists a doubt.", "r²SCAN+rVV10": 211.0, "PBEsol": 264.0, "LDA": 176.0}, {"member": "n = 1 in 16 formula units, Ti₁₄Al₂O₃₁", "note": "Its own record lists a doubt.", "r²SCAN+rVV10": 87.1, "PBEsol": 107.0, "LDA": 76.7}, {"member": "n = 1 in 8 formula units, Ti₆Al₂O₁₅", "note": "As the cell repeats, its added Al atoms form endless sheets of sites under 4.7 Å apart.", "r²SCAN+rVV10": 29.5, "PBEsol": 29.1, "LDA": 31.4}], "agreement": {"margin": 5.3, "all methods": {"on_each_member's_sign": {"agree": 3, "disagree": 0}, "on_each_pair's_order": {"agree": 3, "disagree": 0}}, "PBEsol against r²SCAN+rVV10": {"on_each_member's_sign": {"agree": 3, "disagree": 0}, "on_each_pair's_order": {"agree": 3, "disagree": 0}, "mean_difference": 24.2, "mean_absolute_difference_as_percent_of_the_mean_size": 22.4, "mean_absolute_difference_in_changes_between_members_as_percent_of_their_mean_size": 29.4}, "LDA against r²SCAN+rVV10": {"on_each_member's_sign": {"agree": 3, "disagree": 0}, "on_each_pair's_order": {"agree": 3, "disagree": 0}, "mean_difference": -14.5, "mean_absolute_difference_as_percent_of_the_mean_size": 14.4, "mean_absolute_difference_in_changes_between_members_as_percent_of_their_mean_size": 20.3}}}, {"quantity": "the gap, in eV", "methods_and_checks": [{"for": ["n = 0"], "about": "DFT in VASP at 0 K, in small ordered cells, from structures that the learned potential PET-MAD proposed. Each functional has its own relaxations, but for the hybrids and any G₀W₀, which are on the r²SCAN+rVV10 structures. Of the checks against measurements that bear on such cells, HSE06 passed 1 and missed none, as the members' records say."}, {"for": ["n = 1 in 16 formula units, Ti₁₄Al₂O₃₁", "n = 1 in 8 formula units, Ti₆Al₂O₁₅"], "about": "DFT in VASP at 0 K, in small ordered cells, from structures that the learned potential PET-MAD proposed. Each functional has its own relaxations, but for the hybrids and any G₀W₀, which are on the r²SCAN+rVV10 structures. Of the checks against measurements that bear on such cells, HSE06 passed 1 and missed none, as the members' records say. A doped cell is one arrangement in one shape of cell, either of which can decide the sign of a change."}], "members": [{"member": "n = 0", "note": "Its own record lists a doubt.", "r²SCAN+rVV10": 2.21, "PBEsol": 1.87, "LDA": 1.84, "HSE06": 3.4, "dielectric-dependent hybrid": 3.0}, {"member": "n = 1 in 16 formula units, Ti₁₄Al₂O₃₁", "note": "Its own record lists a doubt.", "r²SCAN+rVV10": 2.31, "PBEsol": 2.01, "LDA": 1.93, "HSE06": 3.51, "dielectric-dependent hybrid": 3.3}, {"member": "n = 1 in 8 formula units, Ti₆Al₂O₁₅", "note": "As the cell repeats, its added Al atoms form endless sheets of sites under 4.7 Å apart.", "r²SCAN+rVV10": 2.57, "PBEsol": 2.17, "LDA": 2.14, "HSE06": 3.8, "dielectric-dependent hybrid": 3.78}], "agreement": {"margin": 0.02, "all methods": {"on_each_member's_sign": {"agree": 3, "disagree": 0}, "on_each_pair's_order": {"agree": 3, "disagree": 0}}, "PBEsol against r²SCAN+rVV10": {"on_each_member's_sign": {"agree": 3, "disagree": 0}, "on_each_pair's_order": {"agree": 3, "disagree": 0}, "mean_difference": -0.347, "mean_absolute_difference_as_percent_of_the_mean_size": 14.7, "mean_absolute_difference_in_changes_between_members_as_percent_of_their_mean_size": 27.8}, "LDA against r²SCAN+rVV10": {"on_each_member's_sign": {"agree": 3, "disagree": 0}, "on_each_pair's_order": {"agree": 3, "disagree": 0}, "mean_difference": -0.393, "mean_absolute_difference_as_percent_of_the_mean_size": 16.6, "mean_absolute_difference_in_changes_between_members_as_percent_of_their_mean_size": 16.7}, "HSE06 against r²SCAN+rVV10": {"on_each_member's_sign": {"agree": 3, "disagree": 0}, "on_each_pair's_order": {"agree": 3, "disagree": 0}, "mean_difference": 1.21, "mean_absolute_difference_as_percent_of_the_mean_size": 51.1, "mean_absolute_difference_in_changes_between_members_as_percent_of_their_mean_size": 11.1}, "dielectric-dependent hybrid against r²SCAN+rVV10": {"on_each_member's_sign": {"agree": 3, "disagree": 0}, "on_each_pair's_order": {"agree": 3, "disagree": 0}, "mean_difference": 0.997, "mean_absolute_difference_as_percent_of_the_mean_size": 42.2, "mean_absolute_difference_in_changes_between_members_as_percent_of_their_mean_size": 116.7}}}]}